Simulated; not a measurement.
{"formula": "GdBiO4", "space_group": "P2_1/c", "property": "band gap and magnetic moments under pressure", "method": {"name": "r²SCAN, from cells of slightly less and more volume with the shape and atoms relaxed, at 0 K", "program": "dft", "known_error": "In our tests of r²SCAN on nine mostly stiff crystals without moments, the gap's dE/d ln V was on average 1.0 eV from the measured one and its dE/dP 7 meV per GPa, though a soft crystal's error per GPa can be many times that, and those tests say nothing of a magnet's slopes."}, "notes": ["The slopes leave out spin–orbit coupling, which can change them.", "The remaining notes are on the crystal's structure and ground state.", "The gap in r²SCAN is typically 20 to 30% too narrow, by our tests.", "r²SCAN can choose the wrong magnetic order, or give one to a crystal that really has none."], "caution": "Some of these results are doubtful; see the notes after them.", "structure": {"cell": {"a": 7.776, "b": 5.505, "c": 7.778, "beta": 96.8}, "sites": [["Gd", "4e", 0.1356, 0.2311, 0.3881], ["Bi", "4e", 0.3392, 0.7276, 0.182], ["O", "4e", 0.1109, 0.5083, 0.1664], ["O", "4e", 0.1625, 0.0006, 0.115], ["O", "4e", 0.3301, 0.6007, 0.9272], ["O", "4e", 0.4214, 0.0987, 0.8188]], "relaxed_in": "r²SCAN", "starting_structure": "a guess, made by putting other elements into another crystal's structure, and relaxing or resizing it with learned potentials"}, "values": {"gap_slope_with_pressure_meV_per_GPa": null, "gap_slope_with_log_volume_eV": null, "least_direct_gap_slope_with_log_volume_eV": -1.67, "log_moment_slope_with_log_volume": 0.02, "hydrostatic_bulk_modulus_GPa": 125}, "ground_state": {"method": "r²SCAN", "program": "dft", "energy_above_hull_meV_per_atom": 0, "band_gap_eV": 1.29, "band_gap_with_spin_orbit_eV": 1.29, "magnetic_order": "antiferromagnetic", "kind_of_order_is_decided_in_this_method": false}, "notes_on_the_results": {"notes": ["With 2% less and more volume (steps of 0.02 in ln V), and the shape and atoms relaxed, in the same magnetic order, the pressure changes by +2.63 and −2.37 GPa, which is a bulk modulus of 125 GPa. Each 1% of volume changes a by 0.44%, b by 0.27% and c by 0.33%, and the angles too.", "The r²SCAN gap changes by +9 meV when squeezed and by −23 meV when stretched. Those make no single slope. The squeezed side alone gives a dE/d ln V of −0.46 eV and the stretched side −1.16, and neither counts as a result.", "The least direct gap changes by +35 meV when squeezed and by −32 meV when stretched, so its dE/d ln V is −1.67 eV and its dE/dP is 13.4 meV per GPa.", "The integral of the spin density's size, which is 1.18 μB per atom, changes by −0.05% when squeezed and by +0.04% when stretched, so d ln m/d ln V is 0.02.", "The remaining notes are on the crystal's structure and ground state.", "An estimate puts this formula's other structure higher. It rests on a stored DFT result in the DFT code's r²SCAN+rVV10, shifted by a fit to the scale of the DFT code's r²SCAN. Only the shift depends on a structure that a learned potential relaxed.", "The magnetic order is undecided, since the lowest states are too close to rank with confidence."]}, "run_times": {"this_property": ["r²SCAN relaxation in a fixed cell, 7 runs (24 atoms, 120 k-points, spin-polarised): from 83 s (3 steps) to 3.3 min (5 steps) on 16 vCPUs (AMD EPYC), summing to 18 min.", "r²SCAN single point with band energies, 3 runs (24 atoms, 120 k-points, spin-polarised): from 81 s (bands at 56 k-points) to 1.9 min (bands at 57 k-points) on 16 vCPUs (AMD EPYC), summing to 5.0 min.", "Together these used 6.2 vCPU-hours."]}}